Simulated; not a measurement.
{"formula": "Ti3CoN", "space_group": "Cmcm", "property": "relaxed structure and formation energy", "method": {"name": "r²SCAN", "program": "dft", "known_error": "On magnetic metals in our tests, it missed measured formation enthalpies by 0.08 eV per atom and volumes by 2% on average. Its competing phases and elements may have used one too. Put on one zero, their energies agreed within 0.13 meV per atom in nine of ten, but about one magnetic run in fifty ended in another state."}, "notes": ["A learned potential took the relaxation's first steps, and DFT finished it. No distortion of lower symmetry was looked for, except any that an order of spins or orbitals brings, so the crystal may be unstable against one.", "The hull is built from a list of measured and predicted phases of these elements, in the same method. Most of those were relaxed by a learned potential and then loosely by DFT, which in a few left the potential's cell as it was.", "In our tests the cohesive energies of 22 transition metals missed by 0.4 eV per atom on average, and a compound carries its elements' errors in proportion.", "The states at the Fermi level are averaged over about 0.1 eV.", "A label such as Ti1 counts that element's sites, in the structure's order.", "Our list of phases has no other structure of this formula, so none was compared.", "r²SCAN can give a metal moments that are too large, or that the real one lacks, and can choose the wrong order."], "caution": "Some of these results are doubtful; see the notes after them.", "values": {"formation_energy_eV_per_atom": -1.004, "energy_above_hull_meV_per_atom": 34, "cohesive_energy_eV_per_atom": 5.72, "band_gap_eV": 0.0, "states_at_fermi_level_per_eV_per_atom": 0.43, "unenhanced_sommerfeld_coefficient_mJ_per_K2_per_mol_of_atoms": 1.01, "density_g_per_cm3": 5.71, "volume_Å3_per_atom": 12.6, "magnetic_order": "antiferromagnetic", "kind_of_order_is_decided_in_this_method": false, "net_moment_μB_per_formula_unit": 0.0, "dimensions_of_bonding": 3, "is_polar": false, "nearest_neighbours_Å": {"Ti–N": 2.08, "Ti–Co": 2.46}, "neighbours": {"Ti1": "2 N at 2.11 Å (146° apart), 2 Co at 2.46 Å and 10 Ti (4 at 2.92, 2 at 2.99 and 4 at 3.01 Å)", "Ti2": "2 N at 2.08 Å (92° apart), 3 Co (2 at 2.49 and 1 at 2.79 Å) and 10 Ti at 2.90 to 3.06 Å", "Co": "8 Ti (2 at 2.46, 4 at 2.49 and 2 at 2.79 Å)", "N": "6 Ti (4 at 2.08 and 2 at 2.11 Å) [NTi₆ octahedron]"}, "shortest_distances_of_other_pairs_Å": {"Co–Co": 2.99}, "lowest_mixture_of_other_formulas": [{"formula": "Ti2N", "space_group": "P4_2/mnm", "share_of_atoms": 0.6, "formation_energy_eV_per_atom": -1.458, "structure_is_from": "the Materials Project"}, {"formula": "TiCo", "space_group": "Pm-3m", "share_of_atoms": 0.4, "formation_energy_eV_per_atom": -0.408, "structure_is_from": "the Materials Project"}], "energy_above_that_mixture_meV_per_atom": 34}, "structure": {"cell": {"a": 2.988, "b": 10.444, "c": 8.079}, "sites": [["Ti", "4c", 0, 0.0596, 0.25], ["Ti", "8f", 0, 0.3691, 0.0607], ["Co", "4c", 0, 0.7469, 0.25], ["N", "4a", 0, 0, 0]], "relaxed_in": "r²SCAN", "before_relaxation": {"source": "a calculated one from the Alexandria database", "space_group": "Cmcm", "cell": {"a": 2.998, "b": 10.445, "c": 8.126}, "sites": [["Ti", "4c", 0, 0.0606, 0.25], ["Ti", "8f", 0, 0.3689, 0.0601], ["Co", "4c", 0, 0.7469, 0.25], ["N", "4a", 0, 0, 0]]}}, "notes_on_the_results": {"notes": ["The formation energy is relative to ω-Ti (lower in r²SCAN than its usual form), ferromagnetic fcc Co (lower in r²SCAN than its usual form) and N₂ molecules.", "The relaxed crystal is itself among the listed phases, one from Alexandria.", "The magnetic order is undecided, since the lowest states are too close to rank with confidence."]}, "run_times": {"relaxation_and_ground_state": ["The learned potential PET-OMat, first guess at the structure, which DFT may not use (10 atoms): 11 s on 4 vCPUs (AMD EPYC).", "r²SCAN single point, 2 runs (10 atoms): 17 s (432 k-points, light settings) and 18 s (96 k-points, spin-polarised) on 4 vCPUs (AMD EPYC).", "r²SCAN single point, 12 runs (spin-polarised): from 11 s (10 atoms, 480 k-points, light settings) to 30 s (10 atoms, 800 k-points) on 16 vCPUs (AMD EPYC), summing to 3.5 min.", "r²SCAN relaxation, 4 runs (spin-polarised): from 26 s (10 atoms, 324 k-points, 5 steps) to 59 s (20 atoms, 160 k-points, 6 steps) on 16 vCPUs (AMD EPYC), summing to 2.3 min.", "r²SCAN single point, 5 runs (spin-polarised, light settings): from 65 s (20 atoms, 240 k-points) to 5.8 min (40 atoms, 192 k-points) on 16 vCPUs (AMD EPYC), summing to 11 min.", "r²SCAN single point with band energies (10 atoms, 800 k-points, bands at 318 k-points, spin-polarised): 60 s on 16 vCPUs (AMD EPYC).", "Together these used 4.8 vCPU-hours."]}}